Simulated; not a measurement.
{"formula": "CsKNbSeS2", "space_group": "P-1", "property": "refractive index and optical absorption", "method": {"name": "r²SCAN+rVV10 by independent particles, moved to HSE06's gap, without excitons, local fields, phonons or spin–orbit coupling", "program": "dft", "known_error": "In our tests on 54 crystals with direct gaps over 1.2 eV, it missed the refractive index measured below the gap by 3% on average, while Abbe numbers were about a quarter too high, and absorption near the edge was often only half the measured."}, "notes": ["The onsets share the error of HSE06's gap. In our tests on 150 semiconductors to which it gave 1 to 4 eV, HSE06 missed the measured gap by 0.3 eV on average, and was up to about 1 eV too narrow in ionic ones.", "Coordinates of k are in the reciprocal axes of the conventional cell.", "The remaining notes are on the crystal's structure and ground state.", "The gap in r²SCAN+rVV10 is typically 20 to 30% too narrow, by our tests."], "caution": "Some of these results are doubtful; see the notes after them.", "values": {"refractive_index_at_long_wavelengths": 2.13, "electronic_permittivity": 4.56, "refractive_index_at_589_nm": 2.32, "refractive_index_at_589_nm_by_polarisation": {"at 3° from a": 2.16, "at 42° from b": 2.34, "at 39° from c": 2.46}, "birefringence_at_long_wavelengths": 0.243, "birefringence_at_589_nm": 0.304, "abbe_number": null, "onset_of_direct_absorption_at_1_per_μm_eV": 2.06, "onset_above_band_gap_eV": 0.23, "onset_of_direct_absorption_at_10_per_μm_eV": 3.53, "direct_absorption_at_589_nm_per_μm": 2.2, "efficiency_of_an_ideal_solar_cell_0.5_μm_thick_by_direct_absorption_percent": 16.0}, "structure": {"cell": {"a": 7.226, "b": 7.825, "c": 8.576, "alpha": 75.8, "beta": 66.41, "gamma": 63.43}, "sites": [["Cs", "2i", 0.2116, 0.4116, 0.1859], ["K", "2i", 0.4254, 0.8251, 0.345], ["Nb", "2i", 0.1142, 0.9476, 0.8236], ["Se", "2i", 0.3027, 0.6219, 0.7438], ["S", "2i", 0.134, 0.1682, 0.597], ["S", "2i", 0.2604, -0.013, 0.01]], "relaxed_in": "r²SCAN+rVV10", "starting_structure": "a calculated one from the Open Quantum Materials Database"}, "ground_state": {"method": "r²SCAN+rVV10", "program": "dft", "energy_above_hull_meV_per_atom": 49, "magnetic_order": "none"}, "notes_on_the_results": {"notes": ["Every transition is moved up by 0.72 eV, which makes the least direct gap 2.05 eV, as in HSE06. The band gap in HSE06 is 1.83 eV, and without phonons nothing is absorbed between the two.", "The transition across r²SCAN+rVV10's least direct gap, at the zone-boundary point k = (0.5, 0, 0.5), is weak: its Kane energy 2|p|²/m is 0.05 eV, as a mean over polarisations. The first transition at that point whose mean Kane energy is 1 eV or more lies 2.28 eV higher.", "Some polarisation reaches 1 per μm at 2.05 eV, and each has done so by 2.35 eV. But they don't all reach it at once until 2.56 eV.", "Up to 9 eV, the mean ε₂, smoothed by 0.1 eV, has peaks of 3.9 at 3.8 eV, 8.3 at 4.4 eV and 4.7 at 6.6 eV.", "Light of 589 nm lies above the direct gap, so the index there is the real part of a complex one, which we haven't tested and which can change fast with the wavelength. The mean index rises by 0.1005 from 656 to 486 nm, for an Abbe number of 13.1, which doesn't count, since the crystal absorbs at or near those wavelengths.", "Sunlight (AM1.5G) offers 18.9 mA/cm² above the band gap of 1.83 eV, of which a film 500 nm thick on a mirror, with no reflection at its front, absorbs 11.5 by direct transitions. With only the radiative loss of a perfect absorber with that gap, a film's efficiency would be 16.0%."]}, "run_times": {"this_property": ["HSE06 single point with band energies, 2 runs (12 atoms, 48 k-points): 23 s (bands at 5 k-points) and 28 s (bands at 1 k-point) on 32 vCPUs (Intel Xeon).", "r²SCAN+rVV10 single point with independent-particle optics (12 atoms, 48 k-points, 138 bands, k·p interpolation between the k-points): 15 s on 16 vCPUs (AMD EPYC).", "r²SCAN+rVV10 single point with independent-particle optics (12 atoms, 48 k-points, 1 k-point for the optics, 30 empty bands): 16 s on 16 vCPUs (Intel Xeon).", "Together these used 35 vCPU-minutes."]}}